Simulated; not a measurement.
{"formula": "Pd8Au2Te", "space_group": "C2/m", "property": "relaxed structure and formation energy", "method": {"name": "r²SCAN", "program": "dft", "known_error": "On alloys and other crystals with few anions or none in our tests, it missed measured formation enthalpies by 0.05 eV per atom and volumes by 1.5% on average. Its competing phases and elements may have used any of our builds. Put on one zero, their energies agreed within 0.13 meV per atom in nine of ten, but about one magnetic run in fifty ended in another state."}, "notes": ["A learned potential took the relaxation's first steps, and DFT finished it. No distortion of lower symmetry was looked for, except any that an order of spins or orbitals brings, so the crystal may be unstable against one.", "The values with spin–orbit coupling rest on a further run, with no atom moved. All the others leave it out.", "The hull is built from a list of measured and predicted phases of these elements, in the same method. Most of those were relaxed by a learned potential and then loosely by DFT, which in a few left the potential's cell as it was.", "In our tests the cohesive energies of 22 transition metals missed by 0.4 eV per atom on average, and a compound carries its elements' errors in proportion.", "The states at the Fermi level are averaged over about 0.1 eV.", "A label such as Pd1 counts that element's sites, in the structure's order.", "The formation energy is relative to fcc Pd (ferromagnetic in r²SCAN, unlike the real metal; the moments lower that metal by about 10 meV per Pd atom), fcc Au and trigonal Te.", "Our list of phases has no other structure of this formula, so none was compared."], "structure": {"cell": {"a": 14.291, "b": 4.115, "c": 6.121, "beta": 103.31}, "sites": [["Pd", "4i", 0.0899, 0, 0.4516], ["Pd", "4i", 0.178, 0, 0.9088], ["Pd", "4i", 0.3579, 0, 0.8154], ["Pd", "4i", 0.4579, 0, 0.2704], ["Au", "4i", 0.2753, 0, 0.3596], ["Te", "2a", 0, 0, 0]], "relaxed_in": "r²SCAN", "before_relaxation": {"source": "a calculated one from the Alexandria database", "space_group": "C2/m", "cell": {"a": 14.437, "b": 4.13, "c": 6.218, "beta": 103.74}, "sites": [["Pd", "4i", 0.0897, 0, 0.4517], ["Pd", "4i", 0.1785, 0, 0.9091], ["Pd", "4i", 0.3594, 0, 0.8168], ["Pd", "4i", 0.4573, 0, 0.2719], ["Au", "4i", 0.2749, 0, 0.3601], ["Te", "2a", 0, 0, 0]]}}, "values": {"formation_energy_eV_per_atom": -0.148, "energy_above_hull_meV_per_atom": 6, "cohesive_energy_eV_per_atom": 3.96, "band_gap_eV": 0.0, "states_at_fermi_level_per_eV_per_atom": 0.53, "unenhanced_sommerfeld_coefficient_mJ_per_K2_per_mol_of_atoms": 1.26, "density_g_per_cm3": 13.02, "volume_Å3_per_atom": 15.92, "magnetic_order": "none", "formation_energy_with_spin_orbit_eV_per_atom": -0.148, "band_gap_with_spin_orbit_eV": 0.0, "states_at_fermi_level_with_spin_orbit_per_eV_per_atom": 0.53, "dimensions_of_bonding": 3, "is_polar": false, "nearest_neighbours_Å": {"Pd–Te": 2.73, "Pd–Pd": 2.76, "Pd–Au": 2.77}, "neighbours": {"Pd1": "8 Pd at 2.77 to 2.85 Å, 1 Te at 2.77 Å and 3 Au (1 at 2.83 and 2 at 2.87 Å)", "Pd2": "1 Te at 2.73 Å, 8 Pd at 2.76 to 2.94 Å and 3 Au (1 at 2.79 and 2 at 2.81 Å)", "Pd3": "7 Pd at 2.76 to 2.83 Å, 3 Au (1 at 2.77 and 2 at 2.84 Å) and 2 Te at 2.93 Å", "Pd4": "1 Au at 2.79 Å, 9 Pd at 2.79 to 2.87 Å and 2 Te at 2.79 Å", "Au": "10 Pd at 2.77 to 2.87 Å and 2 Au at 2.88 Å [cuboctahedron]", "Te": "12 Pd at 2.73 to 2.93 Å [TePd₁₂ cuboctahedron]"}, "lowest_mixture_of_other_formulas": [{"formula": "Pd5Te", "space_group": "C2/m", "share_of_atoms": 0.545, "formation_energy_eV_per_atom": -0.208, "structure_is_by_analogy": true}, {"formula": "PdAu", "space_group": "I4_1/amd", "share_of_atoms": 0.273, "formation_energy_eV_per_atom": -0.111, "structure_is_from": "our own calculations"}, {"formula": "Pd3Au", "space_group": "Pm-3m", "share_of_atoms": 0.182, "formation_energy_eV_per_atom": -0.055, "structure_is_from": "the Materials Project"}], "energy_above_that_mixture_meV_per_atom": 6}, "notes_on_the_results": {"notes": ["The relaxed crystal is itself among the listed phases, one from Alexandria.", "No lower state came from starting with parallel spins."]}, "run_times": {"relaxation_and_ground_state": ["The learned potential PET-MAD, first guess at the structure, which DFT may not use (11 atoms): 11 s on 4 vCPUs (Intel Xeon).", "r²SCAN single point, 5 runs (11 atoms): from 24 s (72 k-points, spin-polarised) to 53 s (540 k-points) on 4 vCPUs (Intel Xeon), summing to 3.2 min.", "r²SCAN relaxation, 2 runs (11 atoms): 47 s (540 k-points, 4 steps) and 48 s (225 k-points, 5 steps) on 4 vCPUs.", "r²SCAN single point with band energies (11 atoms, 280 k-points, bands at 398 k-points): 35 s on 4 vCPUs (AMD EPYC 9R45).", "r²SCAN single point with density of states (11 atoms, 135 k-points, 1,080-point k-mesh for the density of states): 25 s on 4 vCPUs (Intel Xeon Platinum 8488C).", "r²SCAN+SOC single point with density of states (11 atoms, 135 k-points, 1,080-point k-mesh for the density of states): 5 s on one H100 GPU.", "Together these used 24 vCPU-minutes and 5 s of an H100."]}}